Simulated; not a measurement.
{"step": "SiI2CH3* → SiICH3* + I*", "face": "C54-TiSi₂(131)", "about": "Part of a network of reactions for the thermal atomic layer deposition of TiSi2 on itself. The slab was cut from the crystal at rev-vdW-DF2's lattice (a = 4.805, b = 8.267, c = 8.541 Å), and is 7.5 Å thick, with its lowest 50% of atoms held and Si and Ti outermost. In rev-vdW-DF2 its surface energy is 10% above that of the lowest face that was tried, (111), at chemical potentials midway between those of the film's equilibria with its two neighbouring solids. In rev-vdW-DF2's tests of this slab with Cl, CO and an adatom, a finer k-mesh than the energies' moved an energy of adsorption by up to 0.01 eV (0.8%), a wider cell (where the site was the same) by 0.008 eV (0.5%), and more held layers by 0.01 eV (0.7%), where the percentages are of those energies' mean size. By rev-vdW-DF2's static energies this ending would take up more Si even at the film's Si-poor limit, so a lone fragment here binds to a face that would probably be partly covered. The film is taken to be this form of the crystal, though it may grow in another, or be amorphous.", "method": "Plane-wave PAW DFT in our DFT code. rev-vdW-DF2 made the structures and vibrations, from starts that learned potentials proposed, and r²SCAN+rVV10, optB88-vdW and RPBE are single points on those structures. optB88-vdW is close kin to rev-vdW-DF2, so their agreement shows little, and RPBE has no dispersion, so it binds large fragments too weakly. A star marks what is adsorbed. Each fragment is alone in its cell on a clean face, where a film that grows is crowded and rough. Energies are electronic, with no zero-point energy unless they say so. The slab is Ti24Si48, with its lowest 36 atoms held, in a cell of 1.11 nm² by 25 Å, with a dipole correction. Its k-mesh is 2×2 shifted for structures and 3×3 shifted for energies, which are extrapolated from a Gaussian smearing of 0.2 eV. Each energy had a search for lower electronic states. rev-vdW-DF2's also tested for a magnet, and the other methods have spin only where it found one. Wavenumbers are with the slab held still, so by the reduced mass the stretch of a bond to one of its atoms is too low, by up to about half where that atom is much the lighter. Reactants and products are each at their lowest found, and apart, from runs that aren't among those timed here. Atoms count as bonded within 1.22 times the sum of their covalent radii plus 0.1 Å, and hollows of different stacking aren't told apart.", "search": "The learned potential PET-MAD began 18 scans and 40 guesses with the bonds half made, and refined the lowest, which it also tried at 24 other places. Another learned potential climbed from 32 copies of the lowest tops. DFT tried 3 of the lowest paths, and a lower one may exist. Moves between sites and conformers are taken to be faster than the step. One calculator jumped between all these structures, which is the likely cause of any warning on its trajectory's energy.", "known_errors": ["Against 15 barriers of small molecules on Ru, Rh, Ir and NiAl, derived from measurements (three are those of functionals that match molecular beams, one of them RPBE), the mean absolute error was 0.41 eV (46% of the mean size) in rev-vdW-DF2, 0.50 (55%) in r²SCAN+rVV10, 0.35 (39%) in optB88-vdW and 0.16 (18%) in RPBE. On average rev-vdW-DF2 put the 7 from the gas 0.56 eV (77%) too low, the 5 splittings on the surface 0.29 eV (31%) too low and the 3 recombinations 0.28 eV (22%) too high. In rev-vdW-DF2, 29 differences between them of over 0.2 eV (0.87 on average) were 58% off, and 86% had the right sign. So rev-vdW-DF2 missed our pass mark (0.2 eV and 25%, with differences under 50% off and 85% right in sign). RPBE met it. Trends between faces are barely tested. No measured case had a halogen, a precursor or a large ligand, or was on Mo or a silicide.", "A random 162 steps were searched again on PET-MAD alone, about three times as hard and from another seed. In rev-vdW-DF2 its top was over 0.1 eV lower (about 14% of a typical barrier) in 24, and that much higher in 11. Only 10 of the lower ones were converged saddles that lead to the products, and those were at most 0.5 eV lower.", "As a test of the program alone, VASP made r²SCAN+rVV10 single points on the same structures for 1099 steps of smaller fragments without spin. Its barriers differed from our DFT code's by a mean 0.004 eV (0.6% of their mean size), and by at most 0.03."], "outcome": "The top is a saddle that was converged on DFT's forces, with a negative curvature along its mode. DFT relaxations from its two sides gave the structures before and after it. Those could stop at 0.05 eV/Å, so either may be a shelf and no true minimum.", "top_above_the_reactants_eV": {"rev-vdW-DF2": 0.02, "r²SCAN+rVV10": 0.04, "optB88-vdW": 0.01, "RPBE": 0.03, "range": "0.03 eV, of values near zero (0.03 eV without RPBE)"}, "reaction_energy_eV": {"rev-vdW-DF2": -0.23, "r²SCAN+rVV10": -0.3, "optB88-vdW": -0.31, "RPBE": -0.36, "range": "0.13 eV, 43% of their mean size (0.08 eV without RPBE)", "signs": "agree"}, "rates": {"about": "By transition-state theory, at kT/h over the highest in free energy of the top and the two sides, with no tunnelling, diffusion or count of equivalent paths. Where two fragments meet, a constant is per site, and is to be multiplied by both coverages. The adsorbate's atoms vibrate harmonically on a rigid slab, with imaginary modes and those under 50 cm⁻¹ raised to that, which understates the entropy of what is loosely bound.", "°C": [200, 300, 400], "forward": {"rev-vdW-DF2_zero_point_change_to_the_top_eV": -0.01, "rev-vdW-DF2_prefactor_over_the_top_at_300_°C_per_s": "3.7e+12", "log10_rate_constant_per_s": {"rev-vdW-DF2": [12.4, 12.5, 12.5], "r²SCAN+rVV10": [12.3, 12.3, 12.4], "optB88-vdW": [12.6, 12.6, 12.6], "RPBE": [12.3, 12.3, 12.4], "range": [0.3, 0.3, 0.2], "range_without_RPBE": [0.3, 0.3, 0.2]}}, "backward": {"rev-vdW-DF2_zero_point_change_to_the_top_eV": -0.01, "rev-vdW-DF2_prefactor_over_the_top_at_300_°C_per_s": "4.0e+12", "log10_rate_constant_per_s": {"rev-vdW-DF2": [10.1, 10.5, 10.8], "r²SCAN+rVV10": [9.1, 9.8, 10.2], "optB88-vdW": [9.3, 9.9, 10.3], "RPBE": [8.5, 9.2, 9.7], "range": [1.6, 1.3, 1.1], "range_without_RPBE": [1.0, 0.7, 0.6]}}}, "in_rev-vdW-DF2": {"apart": {"SiI2CH3*": "Si to 1 Si and 2 Ti; I to 1 Ti (×2)", "SiICH3*": "Si to 1 Si and 1 Ti; I to 1 Ti", "I*": "I to 1 Ti"}, "along_the_path": {"before": {"eV_against_the_top_on_the_structures_mesh": -0.02, "parting_Si5–I7_Å": 2.8, "bonded": "Si to 1 Si and 2 Ti; I to 1 Ti (×2)"}, "top": {"eV_against_the_top_on_the_structures_mesh": 0.0, "parting_Si5–I7_Å": 3.22, "bonded": "Si to 2 Ti; I to 1 Ti (×2)"}, "after": {"eV_against_the_top_on_the_structures_mesh": -0.28, "parting_Si5–I7_Å": 5.05, "bonded": "Si to 1 Si and 2 Ti; I to 1 Ti (×2)"}}, "at_the_top": {"bonds_to_the_slab_Å": {"Si5–Ti(s)": [2.43, 3.09], "I6–Ti(s)": [2.72], "I7–Ti(s)": [2.74]}, "own_bonds_Å": {"C1–H2": 1.1, "C1–H3": 1.1, "C1–H4": 1.1, "C1–Si5": 1.89, "Si5–I6": 2.87}, "bader_charge_e": -0.78, "bader_charges_e": {"C1": -0.72, "H2": 0.04, "H3": 0.04, "H4": 0.03, "Si5": 0.76, "I6": -0.45, "I7": -0.48}, "work_function_eV": {"clean": 4.38, "with_it": 4.5}, "d_band_centre_of_the_bonded_atoms_when_clean_eV": 1.04, "largest_move_of_a_slab_atom_Å": 0.13, "wavenumbers_cm-1": "61i 29 37 43 62 99 107 124 141 144 181 237 664 722 757 1207 1385 1389 2934 3011 3047", "structure_Å": "C1 0.00 0.00 3.42; H2 -0.59 0.39 4.26; H3 1.06 0.27 3.56; H4 -0.08 -1.10 3.38; Si5 -0.57 0.65 1.74; I6 -0.83 3.33 2.74; I7 -3.66 0.41 2.59; Ti(s) -0.09 0.25 -0.61; Ti(s) -0.99 3.19 0.02; Ti(s) -4.62 -0.02 0.06"}}, "run_times": ["a search for a fragment's poses with the learned potential PET-MAD (79 atoms): 822 s on 16 vCPUs (Intel Xeon).", "a search for a step's saddles with the learned potential PET-MAD (79 atoms): 1,048 s on 16 vCPUs (AMD EPYC).", "rev-vdW-DF2 search for a saddle and its ends in our DFT code, with the learned potential PET-MAD choosing the steps, 2 runs (79 atoms): 312 to 420 s each on 16 vCPUs (AMD EPYC, Intel Xeon).", "rev-vdW-DF2 relaxation of a slab in our DFT code (72 atoms): 31 s on 16 vCPUs (AMD EPYC).", "rev-vdW-DF2 single point on a slab in our DFT code, with a search for lower electronic states, 3 runs (72 to 79 atoms): 14 to 344 s each on 16 vCPUs (AMD EPYC, Intel Xeon).", "r²SCAN+rVV10 single point on a slab in our DFT code, with a search for lower electronic states, 2 runs (72 to 79 atoms): 104 to 334 s each on 16 vCPUs (AMD EPYC, Intel Xeon).", "optB88-vdW single point on a slab in our DFT code, with a search for lower electronic states, 2 runs (72 to 79 atoms): 31 to 39 s each on 16 vCPUs (AMD EPYC).", "RPBE single point on a slab in our DFT code, with a search for lower electronic states, 2 runs (72 to 79 atoms): 40 to 58 s each on 16 vCPUs (Intel Xeon).", "searches for saddles and their ends with a learned potential, and not DFT (79 atoms): 29 s on one shared H100.", "rev-vdW-DF2 force constants of an adsorbate by finite differences in our DFT code, 2 runs (79 atoms): 259 to 447 s each on 16 vCPUs (AMD EPYC, Intel Xeon)."]}